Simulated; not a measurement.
{"formula": "Cr5Ga", "space_group": "Cmmm", "property": "relaxed structure and formation energy", "method": {"name": "r²SCAN", "program": "dft", "known_error": "On alloys and other crystals with few anions or none in our tests, it missed measured formation enthalpies by 0.05 eV per atom and volumes by 1.5% on average. Its competing phases and elements may have used any of our builds. Put on one zero, their energies agreed within 0.13 meV per atom in nine of ten, but about one magnetic run in fifty ended in another state."}, "notes": ["A learned potential took the relaxation's first steps, and DFT finished it. No distortion of lower symmetry was looked for, except any that an order of spins or orbitals brings, so the crystal may be unstable against one.", "The hull is built from a list of measured and predicted phases of these elements, in the same method. Most of those were relaxed by a learned potential and then loosely by DFT, which in a few left the potential's cell as it was.", "In our tests the cohesive energies of 22 transition metals missed by 0.4 eV per atom on average, and a compound carries its elements' errors in proportion.", "A label such as Cr1 counts that element's sites, in the structure's order.", "r²SCAN puts the magnetic metals Cr, Fe and Co too low in energy beside many of their compounds, so one that has been made can seem unstable, most of all where that element is among its competing phases. In our tests, the formation energies of CoSb, Co₂P, Zr₂Co, HfCo₂, FeGe, FeSi and Cr₃Si lay about 0.1 to 0.2 eV per atom above measured ones, but those of Pt's alloys with Cr or Fe (CrPt₃, FePt, FePt₃ and Fe₃Pt) lay about as far below.", "Its gap is called direct or indirect in the zone of the magnetic cell, which is twice as large as the crystal's primitive cell and folds its bands.", "r²SCAN can choose the wrong magnetic order, or give one to a crystal that really has none."], "caution": "Some of these results are doubtful; see the notes after them.", "structure": {"cell": {"a": 4.211, "b": 8.909, "c": 4.22}, "sites": [["Cr", "2a", 0, 0, 0], ["Cr", "4i", 0, 0.3292, 0], ["Cr", "4j", 0, 0.1739, 0.5], ["Ga", "2c", 0.5, 0, 0.5]], "relaxed_in": "r²SCAN", "before_relaxation": {"source": "a calculated one from the Alexandria database", "space_group": "Cmmm", "cell": {"a": 4.063, "b": 8.611, "c": 4.122}, "sites": [["Cr", "2a", 0, 0, 0], ["Cr", "4i", 0, 0.3264, 0], ["Cr", "4j", 0, 0.1778, 0.5], ["Ga", "2c", 0.5, 0, 0.5]]}}, "values": {"formation_energy_eV_per_atom": -0.047, "energy_above_hull_meV_per_atom": 5, "cohesive_energy_eV_per_atom": 3.43, "band_gap_eV": 0.15, "gap_is_direct": false, "least_direct_gap_eV": 0.24, "density_g_per_cm3": 6.92, "volume_Å3_per_atom": 13.19, "magnetic_order": "antiferromagnetic", "kind_of_order_is_decided_in_this_method": true, "net_moment_μB_per_formula_unit": 0.0, "dimensions_of_bonding": 3, "is_polar": false, "nearest_neighbours_Å": {"Cr–Cr": 2.5, "Cr–Ga": 2.6}, "neighbours": {"Cr1": "10 Cr (4 at 2.60, 4 at 2.62 and 2 at 2.93 Å) and 4 Ga at 2.98 Å", "Cr2": "12 Cr (6 at 2.52 to 2.60 and 6 at 2.93 to 3.04 Å) and 2 Ga at 2.60 Å", "Cr3": "10 Cr (6 at 2.50 to 2.62 and 4 at 2.98 Å) and 3 Ga (2 at 2.61 and 1 at 2.90 Å)", "Ga": "14 Cr at 2.60 to 2.98 Å"}, "lowest_mixture_of_other_formulas": [{"formula": "Cr4Ga", "space_group": "I4/m", "share_of_atoms": 0.833, "formation_energy_eV_per_atom": -0.062, "structure_is_from": "Alexandria"}, {"formula": "Cr", "share_of_atoms": 0.167}], "energy_above_that_mixture_meV_per_atom": 5}, "notes_on_the_results": {"notes": ["The formation energy is relative to antiferromagnetic bcc Cr and α-Ga.", "Another structure of this formula, one from Alexandria in space group Cmmm too but with its atoms arranged differently, lies 12 meV per atom above the crystal.", "Calculated moments can open a gap as narrow as this crystal's in one that is really a metal, as r²SCAN's do in TaSe₂, though a real gap may also be wider."]}, "run_times": {"relaxation_and_ground_state": ["The learned potential PET-OMat, first guess at the structure, which DFT may not use (6 atoms): 7 s on 4 vCPUs (AMD EPYC).", "r²SCAN single point, 33 runs: from 7 s (6 atoms, 144 k-points, spin-polarised) to 50 s (6 atoms, 420 k-points, spin-polarised, light settings) on 4 vCPUs (AMD EPYC), summing to 12 min.", "r²SCAN single point, 12 runs (12 atoms, spin-polarised, light settings): from 9 s (240 k-points) to 19 s (288 k-points) on 16 vCPUs (AMD EPYC), summing to 2.5 min.", "r²SCAN relaxation, 3 runs (spin-polarised): from 17 s (6 atoms, 640 k-points, 6 steps) to 24 s (12 atoms, 320 k-points, 7 steps) on 16 vCPUs (AMD EPYC), summing to 64 s.", "r²SCAN single point, 3 runs (spin-polarised, light settings): from 59 s (6 atoms, 420 k-points) to 4.0 min (12 atoms, 210 k-points) on 4 vCPUs (AMD EPYC), summing to 7.5 min.", "r²SCAN single point with band energies, 3 runs (12 atoms, 252 k-points, spin-polarised): from 10 s (bands at 10 k-points) to 17 s (bands at 153 k-points) on 16 vCPUs (AMD EPYC), summing to 38 s.", "Together these used 2.4 vCPU-hours."]}}